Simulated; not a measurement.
{"formula": "Ra2LaTaO6", "space_group": "C2/m", "property": "refractive index and optical absorption", "method": {"name": "r²SCAN by independent particles, moved to HSE06's gap, without excitons, local fields, phonons or spin–orbit coupling", "program": "dft", "known_error": "In our tests on 54 crystals with direct gaps over 1.2 eV, it missed the refractive index measured below the gap by 3% on average, while Abbe numbers were about a quarter too high, and absorption near the edge was often only half the measured."}, "notes": ["r²SCAN misplaces the f levels of La, so the transitions from or to them are unreliable.", "The onsets share the error of HSE06's gap. In our tests on 35 oxides of early transition metals to which it gave over 4 eV, HSE06's gap was always wider than the measured one, mostly an edge of absorption, by 1.0 eV on average.", "Coordinates of k are in the reciprocal axes of the conventional cell.", "The remaining notes are on the crystal's structure and ground state.", "Nearly all the compounds of Ra from which the hull is built are copies of like elements' compounds, so a missing competing phase is likelier than usual.", "In a wide-gap oxide of Ti, V, Nb, Ta, Mo or W, the gap in r²SCAN is typically 0 to 15% below the measured edge of absorption, by our tests."], "structure": {"cell": {"a": 10.705, "b": 6.178, "c": 6.212, "beta": 125.33}, "sites": [["Ra", "4i", 0.2493, 0, 0.7479], ["La", "2a", 0, 0, 0], ["Ta", "2d", 0, 0.5, 0.5], ["O", "4i", 0.2725, 0, 0.2321], ["O", "8j", 0.021, 0.271, 0.2943]], "relaxed_in": "r²SCAN", "starting_structure": "a guess, made by putting other elements into another crystal's structure, with its cell estimated from like compounds, by learned potentials and a fit to DFT's volumes"}, "values": {"refractive_index_at_long_wavelengths": 2.03, "electronic_permittivity": 4.11, "refractive_index_at_589_nm": 2.07, "birefringence_at_long_wavelengths": 0.007, "birefringence_at_589_nm": 0.008, "abbe_number": 37, "onset_of_direct_absorption_at_1_per_μm_eV": 5.23, "onset_above_band_gap_eV": 0.24, "onset_of_direct_absorption_at_10_per_μm_eV": 5.88, "direct_absorption_at_589_nm_per_μm": 0, "efficiency_of_an_ideal_solar_cell_0.5_μm_thick_by_direct_absorption_percent": 0.0}, "ground_state": {"method": "r²SCAN", "program": "dft", "energy_above_hull_meV_per_atom": 0, "magnetic_order": "none"}, "notes_on_the_results": {"notes": ["Every transition is moved up by 0.95 eV, which makes the least direct gap 5.04 eV, as in HSE06. The band gap in HSE06 is 4.99 eV, and without phonons nothing is absorbed between the two.", "The transition across r²SCAN's least direct gap, at the zone-boundary point k = (1, 0, 0), is forbidden or nearly so: its Kane energy 2|p|²/m is under 0.01 eV. The first transition at that point whose mean Kane energy is 1 eV or more lies 1.33 eV higher.", "The polarisations' onsets lie close together: their spread, from where one reaches 1 per μm to where all do, is 0.03 eV.", "Up to 12 eV, the mean ε₂, smoothed by 0.1 eV, has peaks of 7.1 at 6.7 eV, 5.6 at 7.5 eV and 5.5 at 11.7 eV."]}, "run_times": {"this_property": ["HSE06 single point with band energies (10 atoms, 3×3×3 k-mesh, bands at 10 k-points): 12 s on 16 vCPUs (AMD EPYC).", "r²SCAN single point with independent-particle optics, 2 runs (10 atoms, 5×5×5 k-mesh): 33 s (1 k-point for the optics, 47 empty bands) and 33 min (62 empty bands, k·p interpolation between the k-points) on 4 vCPUs (Intel Xeon).", "Together these used 2.3 vCPU-hours."]}}